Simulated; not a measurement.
{"formula": "RhPd4Ag", "space_group": "Fddd", "property": "magnetic ground state among collinear orders", "method": {"name": "r²SCAN", "program": "dft", "known_error": "On metals with no moment on V to Ni or in an f shell in our tests, it told rightly whether a magnet has a net moment or is an antiferromagnet in 4 of 7, gave moments to 7 of 18 that have no magnetic order, and made weak magnets' moments several times too large. Its competing phases and elements may have used any of our builds. Put on one zero, their energies agreed within 0.13 meV per atom in nine of ten, but about one magnetic run in fifty ended in another state."}, "notes": ["The moments are spins alone, and a site's is that within a sphere whose radius is about 0.4 of its atom's shortest bond.", "A label such as Pd1 counts that element's sites, in the structure's order.", "r²SCAN can give a metal moments that are too large, or that the real one lacks, and can choose the wrong order."], "caution": "Some of these results are doubtful; see the notes after them.", "structure": {"origin_choice": 2, "cell": {"a": 5.553, "b": 7.872, "c": 16.634}, "sites": [["Rh", "8a", 0.125, 0.125, 0.125], ["Pd", "16g", 0.125, 0.125, 0.29], ["Pd", "16g", 0.125, 0.125, 0.456], ["Ag", "8b", 0.125, 0.125, 0.625]], "relaxed_in": "r²SCAN", "starting_structure": "a calculated one from the Alexandria database"}, "values": {"magnetic_order": "ferromagnetic", "kind_of_order_is_decided_in_this_method": true, "net_moment_μB_per_formula_unit": 2.54, "magnetisation_T": 0.33, "site_moments_μB": {"Rh": 1.22, "Pd1": 0.34, "Pd2": 0.35, "Ag": 0.04}, "spin_polarisation_at_fermi_level_percent": -53, "list_of_orders": [{"order": "parallel spins", "energy_meV_per_magnetic_atom": 0}, {"order": "spins opposed in 1/4 of the Rh–Rh pairs at 4.81 Å and none at 5.55 Å", "energy_meV_per_magnetic_atom": 50}, {"order": "spins opposed in 3/8 of the Rh–Rh pairs at 4.81 Å and none at 5.55 Å", "energy_meV_per_magnetic_atom": 54}, {"order": "spins opposed in 3/8 of the Rh–Rh pairs at 4.81 Å and all at 5.55 Å (0.8 μB on Rh)", "energy_meV_per_magnetic_atom": 89}]}, "ground_state": {"method": "r²SCAN", "program": "dft", "energy_above_hull_meV_per_atom": 75}, "notes_on_the_results": {"notes": ["By their coarse meshes of k-points, the list's energies can be several meV off.", "The polarisation is averaged over about 0.1 eV, and is negative since it favours the minority spin.", "This is the lowest state found from nine collinear starts. The list's distances and energies, per Rh, are from rougher runs with fewer k-points, on the structure relaxed from parallel spins. With the two compared states relaxed and with the full k-points, the best other state lies 52 meV per Rh higher. The list leaves out further states, from +95 up.", "The ground state leaves out spin–orbit coupling, which is strong on Rh, and can change or remove the moments, and with them the order and any gap."]}}